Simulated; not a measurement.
{"formula": "HfGe2F8", "space_group": "C2/m", "property": "Seebeck coefficient against doping and temperature", "of": {"carriers": "electrons"}, "method": {"name": "Boltzmann equation at a constant relaxation time, on r²SCAN's bands with spin–orbit coupling and without rVV10", "program": "The DFT code and BoltzTraP2 26.3.1", "known_error": "In our only tests with gaps over 1 eV in r²SCAN, on three oxides and TiCoSb, whose gaps reach 2.2 eV, it fell short of all 14 measured coefficients, typically by a third."}, "notes": ["BoltzTraP2 interpolated the bands from 574 k-points that symmetry leaves distinct, and misses further points near the edges by about 1 meV.", "Each mass is that of one parabolic band with as many electrons and the same conductivity or Seebeck coefficient.", "While one sign of carrier conducts, the coefficient depends on how the relaxation time changes with energy, and not on its length. The second set of values has scattering in proportion to the density of states, which in doped crystals missed measurements by more, nearly always falling short, and sometimes had the wrong sign.", "The highest power factor is sought among the dopings of 10¹⁷ to 10²¹ per cm³ that give the coefficient the carriers' own sign, and leave the Fermi level within 0.5 eV of the gap.", "Doping only moves the Fermi level in the static crystal's bands, which is crude at 10²¹ per cm³. Phonon drag and polarons are left out, and whether the crystal can be so doped or so heated isn't calculated.", "The remaining notes are on the crystal's structure and ground state.", "The gap of a halide in r²SCAN+rVV10 is typically 25 to 35% too narrow, by our tests."], "caution": "Some of these results are doubtful; see the notes after them.", "values": {"net_doping_per_cm3": [1e+18, 1e+19, 1e+20, 1e+21], "seebeck_coefficient_microvolt_per_K": {"300 K": [-649, -451, -256, -78], "600 K": [-715, -517, -319, -125], "900 K": [-750, -552, -354, -157]}, "seebeck_coefficient_with_scattering_by_density_of_states_microvolt_per_K": {"300 K": [-606, -409, -221, -65], "600 K": [-686, -488, -291, -98], "900 K": [-720, -521, -323, -124]}, "seebeck_coefficient_by_axis_microvolt_per_K": {"best conducting": {"300 K": [-651, -452, -257, -77], "600 K": [-714, -515, -317, -120], "900 K": [-744, -546, -347, -148]}, "second": {"300 K": [-650, -452, -257, -80], "600 K": [-718, -520, -322, -128], "900 K": [-754, -556, -357, -161]}, "third": {"300 K": [-585, -387, -192, -57], "600 K": [-770, -573, -386, -290], "900 K": [-902, -704, -509, -327]}}, "conductivity_over_relaxation_time_1e18_per_ohm_m_s": {"300 K": [0.024, 0.24, 2.3, 21], "600 K": [0.021, 0.21, 2.1, 19], "900 K": [0.017, 0.17, 1.7, 15]}, "conductivity_over_relaxation_time_by_axis_1e18_per_ohm_m_s": {"best conducting": {"300 K": [0.057, 0.57, 5.6, 52], "600 K": [0.05, 0.5, 5.0, 45], "900 K": [0.041, 0.41, 4.0, 35]}, "second": {"300 K": [0.012, 0.12, 1.2, 11], "600 K": [0.011, 0.11, 1.1, 10], "900 K": [0.0093, 0.093, 0.92, 8.2]}, "third": {"300 K": [0.0014, 0.014, 0.12, 0.52], "600 K": [0.00098, 0.0098, 0.095, 0.94], "900 K": [0.0014, 0.014, 0.14, 1.6]}}, "fermi_level_above_the_conduction_band_bottom_eV": {"300 K": [-0.13, -0.07, -0.01, 0.1], "600 K": [-0.32, -0.2, -0.08, 0.08], "900 K": [-0.52, -0.35, -0.16, 0.04]}, "conductivity_mass_in_electron_masses": {"300 K": [1.2, 1.2, 1.2, 1.3], "600 K": [1.4, 1.4, 1.4, 1.5], "900 K": [1.6, 1.6, 1.7, 1.9]}, "seebeck_mass_in_electron_masses": {"300 K": [3.3, 3.3, 3.3, 2.7], "600 K": [2.8, 2.8, 2.7, 2.4], "900 K": [2.4, 2.4, 2.4, 2.2]}, "highest_power_factor_over_relaxation_time_1e10_W_per_m_K2_s": {"300 K": 19, "600 K": 33, "900 K": 38}, "doping_at_that_power_factor_per_cm3": {"300 K": 3e+20, "600 K": 5e+20, "900 K": 7e+20}, "seebeck_coefficient_at_that_power_factor_microvolt_per_K": {"300 K": -163, "600 K": -179, "900 K": -186}, "gap_of_these_bands_eV": 5.2}, "structure": {"cell": {"a": 9.212, "b": 7.24, "c": 5.093, "beta": 104.22}, "sites": [["Hf", "2a", 0, 0, 0], ["Ge", "4i", 0.3565, 0, 0.7154], ["F", "4i", 0.1309, 0, 0.7346], ["F", "4i", 0.3843, 0, 0.0846], ["F", "8j", 0.1279, 0.1963, 0.218]], "relaxed_in": "r²SCAN+rVV10", "starting_structure": "a calculated one from the Alexandria database"}, "ground_state": {"method": "r²SCAN+rVV10", "program": "dft", "energy_above_hull_meV_per_atom": 76, "magnetic_order": "none"}, "notes_on_the_results": {"notes": ["The bands have a gap of 5.20 eV, against a gap of 5.23 eV without spin–orbit coupling.", "Within 0.3 eV of their bottom, the conduction bands have minima at the zone-boundary point k = (0.5, 0.5, −0.5) (2 valleys) and at the zone-boundary point k = (0.5, 0.5, 0) (2 valleys, 0.26 eV higher). Here k is in the reciprocal axes of the conventional cell. Valleys with a barrier of under 15 meV between them count as one.", "The values without an axis are for grains of all orientations side by side. In so low a symmetry the axes are the conductivity's principal ones, which are found anew at each doping and temperature. It can conduct under 5% as well along the third as it does at best, so the coefficient there is of little use."]}, "run_times": {"this_property": ["r²SCAN single point (11 atoms, 60 k-points): 4 s on 4 vCPUs (Intel Xeon 6975P-C).", "r²SCAN single point (11 atoms, 256 k-points): 6 s on 16 vCPUs (Intel Xeon).", "r²SCAN single point with band energies, 2 runs (11 atoms, 60 k-points): 7 s (bands at 15 k-points) and 10 s (bands at 118 k-points) on 4 vCPUs (Intel Xeon 6975P-C).", "r²SCAN single point with band energies (11 atoms, 60 k-points, bands at 62 k-points): 11 s on 16 vCPUs (Intel Xeon).", "r²SCAN+SOC single point with band energies, 3 runs (11 atoms, 60 k-points): from 19 s (bands at 78 k-points) to 68 s (bands at 263 k-points) on 16 vCPUs, summing to 2.4 min.", "BoltzTraP2, band interpolation and Boltzmann transport (11 atoms, 8 bands, 574 irreducible k-points): 8 s on 4 vCPUs (Intel Xeon).", "BoltzTraP2, band interpolation and search for valleys (11 atoms, 8 bands, 574 irreducible k-points): 6 s on 4 vCPUs (Intel Xeon).", "Together these used 46 vCPU-minutes."]}}